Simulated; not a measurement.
{"formula": "CsPbI3", "space_group": "Pnma", "property": "the gap and the moments in a hybrid functional", "method": {"name": "a hybrid functional, starting from the crystal as relaxed in r²SCAN+rVV10", "program": "dft", "settings": {"hybrid": "r2SCANh"}, "run_in": "r²SCANh", "as_run": ["The DFT code calculated the crystal as relaxed in r²SCAN+rVV10, with no atom moved, in r²SCANh, which has 10% exact exchange at every range, with the rest of exchange and correlation from r²SCAN."], "in_general": "Bands and any moments are made self-consistent in the hybrid from the ground state's magnetic order, with atoms held and without spin–orbit coupling. The less a crystal screens, the more exact exchange it needs. In our tests against 125 nonmagnetic solids' measured gaps, HSE06 was mostly nearer where PBE0 gave under 5 eV, which averaged 0.5 too wide. PBE0 was nearer above. Beyond 6.5 eV both fell short. The DFT code gives the levels and the moments, and our own scripts find the band edges among them.", "caveats": ["Spin–orbit coupling, which is left out, may narrow this gap. In our tests on 186 insulators with lead, pooled over methods from PBE and r²SCAN to hybrids and G₀W₀, it took 0.3 eV off the gap in the median, and up to 1.4.", "Two forms have this group. This is the black perovskite, and the yellow form is calculated apart."]}, "notes": ["The DFT code calculated the crystal as relaxed in r²SCAN+rVV10, with no atom moved, in r²SCANh, which has 10% exact exchange at every range, with the rest of exchange and correlation from r²SCAN."], "structure": {"cell": {"a": 9.057, "b": 12.462, "c": 8.275}, "sites": [["Cs", "4c", 0.09, 0.25, 0.4608], ["Pb", "4a", 0, 0, 0], ["I", "4c", 0.4975, 0.25, 0.5826], ["I", "8d", 0.1898, 0.5392, 0.6788]], "relaxed_in": "r²SCAN+rVV10", "starting_structure": "a measured one from the Crystallography Open Database"}, "values": {"band_gap_by_r²SCANh_in_eV": 2.5}, "notes_on_the_results": {"notes": ["Band gap (r²SCANh): 2.50 eV, direct, at Γ. Spin–orbit coupling, which is left out, may narrow this gap. In our tests on 186 insulators with lead, pooled over methods from PBE and r²SCAN to hybrids and G₀W₀, it took 0.3 eV off the gap in the median, and up to 1.4. r²SCAN+rVV10's own gap is 2.06 eV, and direct."]}, "run_times": {"this_calculation": ["r²SCANh single point with band energies (20 atoms, 8 k-points, bands at 1 k-point): 28 s on 32 vCPUs (AMD EPYC)."]}}